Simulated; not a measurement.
{"formula": "GaNbO4", "space_group": "I-4", "property": "Seebeck coefficient against doping and temperature", "of": {"carriers": "holes"}, "method": {"name": "Boltzmann equation at a constant relaxation time, on HSE06's bands with spin–orbit coupling, as our own script fitted them to its levels and r²SCAN's", "program": "The DFT code and BoltzTraP2 26.3.1", "known_error": "In our only tests with gaps over 1 eV in r²SCAN, on three oxides and TiCoSb, whose gaps reach 2.2 eV, it fell short of all 14 measured coefficients, typically by a third."}, "notes": ["BoltzTraP2 interpolated the bands from 150 k-points that symmetry leaves distinct, and misses further points near the edges by about 2 meV.", "Each mass is that of one parabolic band with as many holes and the same conductivity or Seebeck coefficient.", "The values without an axis are for grains of all orientations side by side.", "While one sign of carrier conducts, the coefficient depends on how the relaxation time changes with energy, and not on its length. The second set of values has scattering in proportion to the density of states, which in doped crystals missed measurements by more, nearly always falling short, and sometimes had the wrong sign.", "Doping only moves the Fermi level in the static crystal's bands, which is crude at 10²¹ per cm³. Phonon drag and polarons are left out, and whether the crystal can be so doped or so heated isn't calculated.", "The remaining notes are on the crystal's structure and ground state.", "In a wide-gap oxide of Ti, V, Nb, Ta, Mo or W, the gap in r²SCAN+rVV10 is typically 0 to 15% below the measured edge of absorption, by our tests."], "caution": "Some of these results are doubtful; see the notes after them.", "structure": {"cell": {"a": 5.783, "c": 8.394}, "sites": [["Ga", "2a", 0, 0, 0], ["Nb", "2c", 0, 0.5, 0.25], ["O", "8g", 0.0657, 0.2484, 0.1245]], "relaxed_in": "r²SCAN+rVV10", "starting_structure": "a calculated one from the Alexandria database"}, "values": {"net_doping_per_cm3": [1e+18, 1e+19, 1e+20, 1e+21], "seebeck_coefficient_microvolt_per_K": {"300 K": [835, 636, 438, 240], "600 K": [882, 684, 485, 286], "900 K": [902, 703, 505, 305]}, "seebeck_coefficient_with_scattering_by_density_of_states_microvolt_per_K": {"300 K": [813, 615, 418, 229], "600 K": [880, 681, 483, 285], "900 K": [904, 706, 508, 309]}, "seebeck_coefficient_by_axis_microvolt_per_K": {"a": {"300 K": [832, 634, 436, 238], "600 K": [880, 681, 483, 283], "900 K": [899, 700, 502, 302]}, "c": {"300 K": [843, 645, 446, 247], "600 K": [889, 691, 492, 293], "900 K": [910, 711, 513, 314]}}, "conductivity_over_relaxation_time_1e18_per_ohm_m_s": {"300 K": [0.0044, 0.044, 0.44, 4.4], "600 K": [0.0039, 0.039, 0.39, 3.9], "900 K": [0.0035, 0.035, 0.35, 3.4]}, "conductivity_over_relaxation_time_by_axis_1e18_per_ohm_m_s": {"a": {"300 K": [0.005, 0.05, 0.5, 4.9], "600 K": [0.0044, 0.044, 0.44, 4.3], "900 K": [0.0038, 0.038, 0.38, 3.7]}, "c": {"300 K": [0.0033, 0.033, 0.33, 3.3], "600 K": [0.0031, 0.031, 0.31, 3.1], "900 K": [0.0028, 0.028, 0.28, 2.8]}}, "fermi_level_below_the_valence_band_top_eV": {"300 K": [-0.19, -0.13, -0.07, 0.0], "600 K": [-0.43, -0.31, -0.19, -0.06], "900 K": [-0.68, -0.5, -0.32, -0.13]}, "conductivity_mass_in_electron_masses": {"300 K": [6.4, 6.4, 6.4, 6.5], "600 K": [7.1, 7.1, 7.2, 7.2], "900 K": [8.1, 8.1, 8.1, 8.2]}, "seebeck_mass_in_electron_masses": {"300 K": [14, 14, 14, 13], "600 K": [10, 10, 10, 9.8], "900 K": [7.9, 7.9, 7.8, 7.6]}, "highest_power_factor_over_relaxation_time_1e10_W_per_m_K2_s": {"300 K": 25, "600 K": 32, "900 K": 32}, "doping_at_that_power_factor_per_cm3": {"300 K": 1e+21, "600 K": 1e+21, "900 K": 1e+21}, "seebeck_coefficient_at_that_power_factor_microvolt_per_K": {"300 K": 240, "600 K": 286, "900 K": 305}, "gap_of_these_bands_eV": 6.62}, "ground_state": {"method": "r²SCAN+rVV10", "program": "dft", "energy_above_hull_meV_per_atom": 209, "magnetic_order": "none"}, "notes_on_the_results": {"notes": ["The holes are so heavy that they may hop rather than move in bands, which the calculation assumes.", "The bands are r²SCAN's, corrected by a fit to HSE06's own levels at 73 k-points. Near the edges the fit misses a point that is left out of it by about 12 meV, on average.", "The bands have a gap of 6.62 eV, against a gap of 5.55 eV in r²SCAN with spin–orbit coupling.", "Within 0.3 eV of their top, the valence bands have maxima at Γ (one valley, shared by 2 bands) and at Γ (one valley, 0.14 eV lower). Near the conduction band's bottom the fit misses one of HSE06's own levels by 46 meV.", "The highest power factor is sought among the dopings of 10¹⁷ to 10²¹ per cm³ that give the coefficient the carriers' own sign, and leave the Fermi level within 0.5 eV of the gap. At 300, 600 and 900 K it is still rising at one of those limits.", "The remaining notes are on the crystal's structure and ground state.", "The crystal lies 209 meV per atom above another structure of this formula, one built by analogy with a form of InNbO₄, in space group P2/c.", "Another structure of this formula, one from the Materials Project in space group C2/m, lies 188 meV per atom below the crystal."]}, "run_times": {"this_property": ["r²SCAN single point, 2 runs (6 atoms): 5 s (4×4×4 k-mesh) and 10 s (300 k-points) on 4 vCPUs (AMD EPYC).", "r²SCAN single point with band energies, 3 runs (6 atoms, 4×4×4 k-mesh): from 6 s (bands at 6 k-points) to 11 s (bands at 75 k-points) on 4 vCPUs (AMD EPYC), summing to 24 s.", "r²SCAN+SOC single point with band energies, 3 runs (6 atoms, 4×4×4 k-mesh): from 5 s (bands at 48 k-points) to 12 s (bands at 85 k-points) on 16 vCPUs, summing to 24 s.", "r²SCAN+SOC single point with band energies, 2 runs (6 atoms, 4×4×4 k-mesh): 16 s (bands at 14 k-points) and 25 s (bands at 25 k-points) on 4 vCPUs (Intel Xeon).", "Gaussian-process model of a hybrid's correction to the bands, 4 runs: 1 to 3 s each on 4 vCPUs (AMD EPYC), summing to 7 s.", "HSE06+SOC single point with band energies, 3 runs (6 atoms, 4×4×4 k-mesh, light settings): from 36 s (bands at 18 k-points) to 1.8 min (bands at 23 k-points) on 16 vCPUs, summing to 3.0 min.", "BoltzTraP2, band interpolation and Boltzmann transport (6 atoms, 18 bands, 150 irreducible k-points): 8 s on 4 vCPUs (AMD EPYC).", "BoltzTraP2, band interpolation and search for valleys (6 atoms, 18 bands, 150 irreducible k-points): 3 s on 4 vCPUs (AMD EPYC).", "Together these used 60 vCPU-minutes."]}}